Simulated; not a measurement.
{"formula": "Tl5Nb2S4Cl9", "space_group": "Immm", "property": "vacancy", "of": {"defect": "Tl vacancy", "site": ["Tl", "2a", 0, 0, 0], "charge": 0}, "method": {"name": "r²SCAN+rVV10 supercell, relaxed in a fixed cell", "program": "dft", "known_error": "In 25 pure metals the vacancy's energy was 0.3 eV from the measured one on average and up to 1.1 eV off, and five vacancies other than O's in compounds with a gap were 0.2 to 1.1 eV too low; no alloy or metallic compound was checked, and of magnetic compounds only two oxides, whose O vacancies were 0.3 and 0.9 eV too high."}, "notes": ["It is in a supercell of 80 atoms that repeats every 11.7 Å.", "In the compound the chemical potential of Tl is at most its element's, and wherever it is lower, the vacancy costs less by as much.", "Only the neutral defect was calculated, though in a crystal with a gap a charged one may cost less.", "An element's sites are numbered in the order in which the structure lists them.", "The values leave out spin–orbit coupling.", "The remaining notes are on the crystal's structure and ground state.", "The gap in r²SCAN+rVV10 is typically 20 to 30% too narrow, by our tests."], "caution": "Some of these results are doubtful; see the notes after them.", "values": {"formation_energy_with_its_atom_put_in_its_element_eV": 1.61, "the_same_with_no_atom_moved_eV": 1.85, "element_as": "hcp Tl (space group P6_3/mmc)", "change_of_net_moment_muB": 1.0}, "structure": {"cell": {"a": 6.939, "b": 9.411, "c": 15.686}, "sites": [["Tl", "2a", 0, 0, 0], ["Tl", "8l", 0, 0.2834, 0.3343], ["Nb", "4j", 0.5, 0, 0.4079], ["S", "8n", 0.2558, 0.3932, 0], ["Cl", "2b", 0, 0.5, 0.5], ["Cl", "8l", 0, 0.2343, 0.1379], ["Cl", "8m", 0.2525, 0, 0.2891]], "relaxed_in": "r²SCAN+rVV10", "starting_structure": "a calculated one from the Materials Project"}, "ground_state": {"method": "r²SCAN+rVV10", "program": "dft", "energy_above_hull_meV_per_atom": 0, "magnetic_order": "none"}, "notes_on_the_results": {"notes": ["Of the sites that DFT relaxed, the cheapest is Tl1.", "Relaxing moves the nearest atoms: 6 Cl by between 0.05 Å inwards and 0.31 Å outwards.", "The crystal's gap in r²SCAN+rVV10 is 1.66 eV, and the vacancy leaves 1.0 empty states about 0.1 eV above the valence band.", "Many real oxides, nitrides and halides trap a hole on one or two anions beside a cation's vacancy, and a functional without exact exchange tends to spread it. So such a vacancy's empty levels may lie much deeper in the gap, and nothing here shows that it is a shallow acceptor.", "A learned potential (PET-OMat) gave DFT its first guesses, and found no other low minimum by pushing the atoms around this vacancy. From the undistorted crystal, DFT reached the same energy. Also relaxed: Tl2, 0.24 eV higher (its largest move is Tl's 0.30 Å)."]}, "run_times": {"this_property": ["The learned potential PET-OMat, relaxations of a supercell with a vacancy (79 atoms, 2 defect positions): 1.8 min on 16 vCPUs (AMD EPYC).", "r²SCAN+rVV10 relaxation in a fixed cell, 9 runs (4 k-points): from 23 s (79 atoms, 6 steps) to 45 s (79 atoms, spin-polarised, 4 steps) on 16 vCPUs (AMD EPYC), summing to 5.3 min.", "r²SCAN+rVV10 single point, 11 runs (79 atoms, spin-polarised): from 21 s to 44 s (both of those: 4 k-points) on 16 vCPUs (AMD EPYC), summing to 5.6 min.", "r²SCAN+rVV10 single point (20 atoms, 32 k-points): 18 s on 4 vCPUs (AMD EPYC).", "Together these used 3.4 vCPU-hours.", "Its runs, timed or not, include those on the perfect crystal, but not any shared ones behind its element's energy."]}}